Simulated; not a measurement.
{"film": "amorphous InGaZnO₄ (cooled at 3 K/ps)", "defect": "one added O", "series": "Added O atoms in amorphous InGaZnO₄ (cooled at 3 K/ps), from site to site", "method": "Plane-wave PAW DFT in our DFT code, at the one k-point (¼, ¼, ¼) and at the film's own fixed lattice. r²SCAN found the structures, with the middle of a smooth cutoff at 330 eV in the searches and then at 540 eV. HSE06, DD-PBE0 and HISS are single points at those structures, at 510 eV. DD-PBE0 has 1/ε∞ = 0.275 of exact exchange, by the film's calculated ε∞, and HISS is a double range-separated hybrid. An even number of electrons was relaxed without spin, and then tested for a lower magnetic state in r²SCAN, but in the hybrids only at a peroxide's saddles with a narrow gap. \"HSE06, relaxed\" is no single point, but has each structure converged again in HSE06. At each charge DFT relaxed starting structures about the site. Where a first round of those gave a form of the wanted sort, with an even number of electrons, a learned potential proposed more. The lowest form of that sort was taken, which needn't be the lowest in the cell. Where hops were searched, it then settled, step by step, into any lower minimum that it reaches with its charge kept, either over less than 0.2 eV or, if that minimum is no hop away, by a way no higher than its lowest hop. The film wasn't annealed about it. At −2 the added O is an oxide ion like the rest, and is taken to be the one that is left over when all O are matched to the perfect film's sites by the least movement. At 0 two O are bonded, as a peroxide. The first starts lay within about 3.5 Å of the chosen O, and were followed wherever they relaxed to. The charge −1, which has one hole within 4.2 Å of the added O, was searched from their forms. A single hole counts as trapped if two atoms have at least 0.45 of its spin in r²SCAN, by Hirshfeld's moments. r²SCAN tends to spread a hole, and to distort the film too little about it. It may find none where a hybrid would, and the hybrids' single points may bind one too weakly. That, or a missed form, would make the correlation energy U too low. So a hole was also relaxed in HSE06 directly, with the metals pushed back from one O near the defect, and the spin set there. It began from r²SCAN's lowest minimum, or from the form with no hole, and r²SCAN's starts may include its result. In \"HSE06, relaxed\", levels and comparisons between sites take the lower of the two forms, unless that hole went over 4.2 Å away. Where it's over 0.1 eV the lower, those comparisons leave out the other methods' values that involve this charge, as a film's means always do. They leave out those values in every method where HSE06's hole didn't stay at the defect, and r²SCAN's lies over 0.2 eV above one that spread or went elsewhere. A formation energy has the Fermi level at the same method's conduction edge, counts O from ½O₂ at rest, and has Kumagai and Oba's correction for a charge's images. A level (q/q′) is the Fermi level at which those charges' lowest forms tie. Unless they say otherwise, levels are counted from the same method's conduction edge in the perfect cell, with its atoms at rest, so a positive one is in the band. The valence edge is that cell's highest filled level, and a level under it means that the holes would rather be in the band. Two charges' forms may lie at different places, and what is calculated from both then includes the energy of that move. The edges are from a 2×2×2 mesh through Γ. Electrons that spread over more than a quarter of the atoms are the band's, and give no value. Atoms' charges and spins, lengths and harmonic wavenumbers are r²SCAN's, the last with all but the defect's own atoms held. A free energy adds the ideal gases, those atoms' modes and an O₂'s spin states, less the chosen O's three modes for each O of the film that those atoms include or replace, and no other change in the film's vibrations or edges. To see whether the glass itself had relaxed, each of r²SCAN's forms was undone and relaxed, which can miss a gain. A form one hop away wasn't, and may include one. It's the end of a hop that was recorded, and others may end lower. In, Ga and Zn count as bonded to O, F or N within 2.65, 2.35 and 2.5 Å, and to Cl within 0.35 more. Two anions are bonded within 2.1 Å, or 2.3 with Cl. A metal's count of O leaves out an added O₂. Its bond to O is broken or made if it passes that length by 0.15 Å on both sides. Coordinates are in Å from the middle of the defect's anions, or from the O that has most of a lone hole, as are a form's distances to the chosen site and to other forms. The film's change leaves out any atom that is added or taken out, with its bonds.", "film's_making": "The film is modelled by 8 cubic, periodic and stoichiometric cells of 168 atoms, with no surface and no hydrogen of their own. A learned potential cooled each from a melt, at 3 K/ps from 1,900 to 700 K, at no pressure. r²SCAN relaxed the cells to zero pressure, though a cube keeps a shear stress of about 1 GPa, and aged them: it put a vacancy (neutral, and +2) or a proton at each O, or a hydride beside each metal atom, relaxed, undid that and relaxed again, and kept any form that was over 0.04 eV lower with no O–O or metal–metal bond. A wider search can still find lower ones. A sputtered or ALD film isn't made so, and its structure may differ.", "known_errors": "At 30 sites of ten such defects in three compositions, r²SCAN's search was repeated with up to twice the starts and other random shakes. Of their 55 forms, 51 kept their energy within 0.05 eV. The other four differed by 0.3 to 0.5 eV (20 to 35% of r²SCAN's mean gap), two each way, so a search can miss a lower form. In cells four times as large, relaxed again in r²SCAN at the lower cutoff and with no new search, 55 formation energies moved by 0.13 eV, and 39 levels by 0.12 (root mean squares; both about 9% of that gap). Those of charged added O, of two holes and of two trapped electrons moved by up to 0.5. At the same structures, 16 r²SCAN levels differed in VASP by 0.04 eV, and 47 formation energies by 0.08 (root mean squares; 3 and 6% of that gap). From each method's conduction edge, 27 two-electron levels of added O, and of N, F or Cl in an O's place, lay on average 0.60 eV higher in r²SCAN than in the RPA with G₀W₀'s edge, and 0.42 higher in HSE06 (20 and 14% of G₀W₀'s gap). DD-PBE0's and HISS's differed from the RPA's by 2 and 4% of it (root mean squares).", "lab_check": "No energy or level of this defect in an amorphous film was compared with a measurement, so those and their trends with composition are unchecked. We found no sound measured energy of a peroxide of In, Ga or Zn. In crystals, the enthalpies of making Li₂O₂, SrO₂ and BaO₂ from their metals' oxides and O₂ were compared with measured ones, at 298 K and with r²SCAN's harmonic modes. HSE06's were too high by 0.29 eV for each added O (a root mean square; 49% of their size), which misses our bar of 0.2 eV, DD-PBE0's by 49%, HISS's by 41% and r²SCAN's by 27%. HSE06's changes between metals were off by 17% of the measured changes, within our bar of 50%. HSE06's gap of amorphous InGaZnO₄ is 21% under measured ones, and DD-PBE0's and HISS's are 8 to 9% over.", "cell": {"atoms": "In24 Ga24 Zn24 O96", "side_Å": 12.76, "film's_density_g/cm³": 5.88}, "site": "cell 4, site 108, an O that was chosen at random, apart from its cell's others", "cell's_gap_eV": {"r²SCAN": 1.55, "HSE06": 2.65, "DD-PBE0": 3.59, "HISS": 3.59, "HSE06, relaxed": 2.69}, "calculated_static_permittivity_in_the_correction": 12.8, "charges": [{"charge": "0", "starting_structures": "51", "it_is": "a peroxide ion", "bonds": ["O–O at 1.486 Å"], "its_anions": [{"atom": "O", "its_metals_(and_how_many_O_each_has)": "Ga at 1.98 Å (4 O), In at 2.39 Å (6 O), In at 2.48 Å (5 O)", "Bader_charge_e": -0.73}, {"atom": "O", "its_metals_(and_how_many_O_each_has)": "Zn at 2.09 Å (5 O), Zn at 2.12 Å (4 O), Ga at 2.13 Å (5 O)", "Bader_charge_e": -0.72}], "from_the_chosen_site_Å": 3.71, "film's_change": {"furthest_move": "Zn by 0.68 Å", "move_over_0.5_Å": "1 Zn", "bonds_broken": "1 Zn–O", "bonds_made": "1 Zn–O"}, "atoms_within_3.5_Å_xyz": "O 0.42 0.04 -0.61; O -0.42 -0.04 0.61; Ga -0.97 -0.39 -1.95; Ga -2.09 1.28 0.43; Zn -1.50 -1.83 0.79; Zn 0.64 0.14 2.43; In 1.00 2.36 -0.52; In 2.08 -1.62 0.20; O -2.15 0.85 -1.39; O -0.77 2.63 0.52; O -1.66 -1.97 -1.26; O 2.34 -0.26 1.69; O 0.43 -2.83 0.54; O -2.85 -0.32 1.28; O 2.85 1.45 -1.04; O -0.59 -1.22 3.11", "its_own_atoms'_wavenumbers_cm⁻¹": [866, 472, 420, 389, 296, 276], "formation_energy_eV": {"r²SCAN": 0.66, "HSE06": 0.88, "DD-PBE0": 0.88, "HISS": 0.91, "HSE06, relaxed": 0.87}, "to_add_for_a_free_energy_eV": {"against": "0.2 bar of O₂"}}, {"charge": "−1", "starting_structures": "8", "its_anions": [{"atom": "O", "its_metals_(and_how_many_O_each_has)": "Zn at 1.98 Å (4 O), Ga at 1.98 Å (5 O), Zn at 2.01 Å (5 O)", "Bader_charge_e": -0.99, "spin": 0.52}], "atoms_with_at_least_0.1_of_the_hole's_spin": [{"atom": "O", "its_metals_(and_how_many_O_each_has)": "Zn at 1.98 Å (4 O), Ga at 1.98 Å (5 O), Zn at 2.01 Å (5 O)", "Bader_charge_e": -0.99, "spin": 0.52, "is_the_defect's_own_atom": true}, {"atom": "O", "its_metals_(and_how_many_O_each_has)": "Ga at 1.87 Å (4 O), In at 2.24 Å (6 O), In at 2.28 Å (5 O)", "Bader_charge_e": -1.09, "spin": 0.38, "from_the_first_Å": 2.17, "is_the_defect's_own_atom": false}], "from_the_chosen_site_Å": 4.5, "film's_change": {"furthest_move": "Zn by 0.69 Å", "move_over_0.5_Å": "1 Zn", "bonds_broken": "1 Zn–O", "bonds_made": "1 Zn–O"}, "atoms_within_3.5_Å_xyz": "O 0.00 0.00 0.00; Zn 1.15 0.16 1.61; Ga -1.49 1.27 -0.34; Zn -0.98 -1.75 -0.05; O 1.19 0.11 -1.81; O -2.40 -0.31 0.50; O -0.04 -1.28 2.33; O -0.21 2.68 -0.30; Ga -0.36 -0.34 -2.74; O -1.58 0.87 -2.18; In 2.45 -1.45 -0.73; O 0.94 -2.80 -0.30; O 2.88 -0.22 0.85; O -1.12 -1.93 -2.09; Zn -1.85 -0.31 2.42; In 1.52 2.28 -1.38; O 1.02 1.89 2.42; O -1.73 1.59 2.48", "formation_energy_eV": {"r²SCAN": 0.34, "HSE06": 0.6, "DD-PBE0": 0.2, "HISS": 0.25, "HSE06, relaxed": 0.56}, "of_which_the_images'_correction_in_r²SCAN_eV": 0.1, "the_hole_as_it_relaxed_in_HSE06_directly,_with_that_method's_lengths_and_spins": {"its_anions": [{"atom": "O", "its_metals_(and_how_many_O_each_has)": "Ga at 1.99 Å (5 O), Zn at 2.00 Å (4 O), Zn at 2.02 Å (5 O)", "spin": 0.56}], "atoms_with_at_least_0.1_of_the_hole's_spin": [{"atom": "O", "its_metals_(and_how_many_O_each_has)": "Ga at 1.99 Å (5 O), Zn at 2.00 Å (4 O), Zn at 2.02 Å (5 O)", "spin": 0.56, "is_the_defect's_own_atom": true}, {"atom": "O", "its_metals_(and_how_many_O_each_has)": "Ga at 1.86 Å (4 O), In at 2.24 Å (6 O), In at 2.27 Å (5 O)", "spin": 0.37, "from_the_first_Å": 2.14, "is_the_defect's_own_atom": false}], "from_the_chosen_site_Å": 4.47, "from_the_other_charges'_forms_Å": {"0": 1.0, "−2": 3.6}, "film's_change": {"furthest_move": "Zn by 0.70 Å", "move_over_0.5_Å": "1 Zn", "bonds_broken": "1 Zn–O", "bonds_made": "1 Zn–O"}, "formation_energy_eV": {"HSE06, relaxed": 0.56}}}, {"charge": "−2", "starting_structures": "48", "it_is": "an oxide ion", "its_anions": [{"atom": "O", "its_metals_(and_how_many_O_each_has)": "Ga at 1.82 Å (4 O), Zn at 2.03 Å (4 O), In at 2.17 Å (5 O)", "Bader_charge_e": -1.3}], "from_the_chosen_site_Å": 1.73, "film's_change": {"furthest_move": "O by 1.06 Å", "move_over_0.5_Å": "2 O, 3 Zn, 1 In and 1 Ga", "bonds_broken": "1 In–O, 1 Ga–O and 4 Zn–O", "bonds_made": "1 Ga–O and 4 Zn–O"}, "atoms_within_3.5_Å_xyz": "O 0.00 0.00 0.00; Ga -1.73 -0.32 0.46; Zn 0.63 -1.76 -0.81; In 0.69 1.78 -1.02; Zn 2.55 -0.13 0.34; O -2.17 -0.90 -1.27; O 2.14 0.41 -1.58; O 1.80 -1.86 0.81; O -0.44 0.10 2.83; O -0.61 2.80 0.21; O 2.09 1.35 1.61; In 0.14 2.14 2.18; O -2.88 0.90 1.17; O 0.11 1.19 -3.03; O -2.33 -1.85 1.40; In 1.19 -1.44 2.79; O 0.84 -1.81 -2.73", "its_own_atoms'_wavenumbers_cm⁻¹": [634, 425, 317], "formation_energy_eV": {"r²SCAN": -0.53, "HSE06": -0.63, "DD-PBE0": -1.43, "HISS": -1.47, "HSE06, relaxed": -0.71}, "of_which_the_images'_correction_in_r²SCAN_eV": 0.32, "to_add_for_a_free_energy_eV": {"against": "0.2 bar of O₂"}}], "between_the_charges'_forms_in_r²SCAN_Å": {"0 and −1": 1.0, "0 and −2": 2.7, "−1 and −2": 3.6}, "levels_from_the_conduction_edge_eV": {"(0/−2)": {"r²SCAN": -0.59, "HSE06": -0.76, "DD-PBE0": -1.16, "HISS": -1.19, "HSE06, relaxed": -0.79}, "(0/−1)": {"r²SCAN": -0.31, "HSE06": -0.29, "DD-PBE0": -0.68, "HISS": -0.66, "HSE06, relaxed": -0.31}, "(−1/−2)": {"r²SCAN": -0.87, "HSE06": -1.22, "DD-PBE0": -1.63, "HISS": -1.73, "HSE06, relaxed": -1.27}}, "those_levels_over_the_valence_edge_eV": {"(0/−2)": {"r²SCAN": 0.95, "HSE06": 1.9, "DD-PBE0": 2.43, "HISS": 2.4, "HSE06, relaxed": 1.9}, "(0/−1)": {"r²SCAN": 1.23, "HSE06": 2.36, "DD-PBE0": 2.91, "HISS": 2.93, "HSE06, relaxed": 2.39}, "(−1/−2)": {"r²SCAN": 0.67, "HSE06": 1.43, "DD-PBE0": 1.96, "HISS": 1.87, "HSE06, relaxed": 1.42}}, "correlation_energy_U,_the_second_electron's_level_less_the_first's_eV": {"r²SCAN": -0.56, "HSE06": -0.94, "DD-PBE0": -0.95, "HISS": -1.07, "HSE06, relaxed": -0.97}, "stablest_of_these_charges_at_the_conduction_edge,_before_any_hop": {"r²SCAN": "−2", "HSE06": "−2", "DD-PBE0": "−2", "HISS": "−2", "HSE06, relaxed": "−2"}, "those_methods_agree_on_it": true, "notes": ["At charge −2, the film doesn't go back once the defect is undone, but in r²SCAN stays 0.48 eV over where it began."], "note_on_the_runs": "A run of rough relaxations has up to four, with the time of all and the steps of the longest.", "run_times": ["rough r²SCAN relaxations of a search, in our DFT code, 38 runs (168 to 169 atoms): 84 to 1,569 s each on 4 vCPUs (AMD EPYC, Intel Xeon).", "relaxations with a learned potential, and not DFT, 2 runs (169 atoms): 8 to 10 s each on one shared H100.", "r²SCAN relaxation and single point, in our DFT code, 5 runs (168 to 169 atoms): 200 to 656 s each on 8 vCPUs (AMD EPYC, Intel Xeon).", "single points in HSE06, DD-PBE0, HISS, with the search for lower states, in our DFT code, 3 runs (169 atoms): 41 to 116 s each on one H100.", "HSE06 relaxation and single point, in our DFT code, 4 runs (169 atoms): 23 to 49 s each on one H100.", "r²SCAN force constants by finite differences, in our DFT code, 3 runs (168 to 169 atoms): 204 to 287 s each on 8 vCPUs (AMD EPYC).", "the molecule O₂ in each method, in our DFT code (2 atoms): 256 s on 8 vCPUs (AMD EPYC).", "rough r²SCAN relaxations of a search, in our DFT code (168 atoms): 49 s on 8 vCPUs (AMD EPYC).", "single points in HSE06, DD-PBE0, HISS, with the search for lower states, in our DFT code (168 atoms): 43 s on one H200.", "HSE06 relaxation and single point, in our DFT code (168 atoms): 19 s on one H200.", "single points in r²SCAN, HSE06, DD-PBE0, HISS, with the search for lower states, in our DFT code (168 atoms): 173 s on one H200.", "single points in HSE06, with the search for lower states, in our DFT code (168 atoms): 38 s on one H200."]}